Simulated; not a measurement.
{"film": "amorphous In–Ga–Zn oxide (In:Ga:Zn = 10:1:1)", "defect": "one N in place of an O", "series": "N atoms in place of O in amorphous In–Ga–Zn oxide (In:Ga:Zn = 10:1:1), from site to site", "method": "Plane-wave PAW DFT in our DFT code, at the one k-point (¼, ¼, ¼) and at the film's own fixed lattice. r²SCAN found the structures, with the middle of a smooth cutoff at 330 eV in the searches and then at 540 eV. HSE06, DD-PBE0 and HISS are single points at those structures, at 510 eV. DD-PBE0 has 1/ε∞ = 0.25 of exact exchange, by the film's calculated ε∞, and HISS is a double range-separated hybrid. An even number of electrons was relaxed without spin, and then tested for a lower magnetic state in r²SCAN, but not in the hybrids. \"HSE06, relaxed\" is no single point, but has each structure converged again in HSE06. At each charge DFT relaxed starting structures about the site. Where a first round of those gave a form of the wanted sort, with an even number of electrons, a learned potential proposed more. The lowest form of that sort was taken, which needn't be the lowest in the cell. Where hops were searched, it then settled, step by step, into any lower minimum that it reaches with its charge kept, either over less than 0.2 eV or, if that minimum is no hop away, by a way no higher than its lowest hop. The film wasn't annealed about it. At −1 it's the ion N³⁻ at the chosen O's site, or within 2.5 Å of it. At 0 that N has one hole, and at +1 it's bonded to a neighbouring O, wherever the two then lie. A lone N with two holes, or one that is bonded to several O, wasn't searched. A single hole counts as trapped if two atoms have at least 0.45 of its spin in r²SCAN, by Hirshfeld's moments. r²SCAN tends to spread a hole, and to distort the film too little about it. It may find none where a hybrid would, and the hybrids' single points may bind one too weakly. That, or a missed form, would make the correlation energy U too low. A formation energy has the Fermi level at the same method's conduction edge, counts N from ½N₂ and O from ½O₂ at rest, and has Kumagai and Oba's correction for a charge's images. A level (q/q′) is the Fermi level at which those charges' lowest forms tie. Unless they say otherwise, levels are counted from the same method's conduction edge in the perfect cell, with its atoms at rest, so a positive one is in the band. The valence edge is that cell's highest filled level, and a level under it means that the holes would rather be in the band. Two charges' forms may lie at different places, and what is calculated from both then includes the energy of that move. The edges are from a 2×2×2 mesh through Γ. Electrons that spread over more than a quarter of the atoms are the band's, and give no value. Atoms' charges and spins, lengths and harmonic wavenumbers are r²SCAN's, the last with all but the defect's own atoms held. A free energy adds the ideal gases, those atoms' modes and an O₂'s spin states, less the chosen O's three modes for each O of the film that those atoms include or replace, and no other change in the film's vibrations or edges. To see whether the glass itself had relaxed, each of r²SCAN's forms was undone and relaxed, which can miss a gain. A form one hop away wasn't, and may include one. It's the end of a hop that was recorded, and others may end lower. In, Ga and Zn count as bonded to O, F or N within 2.65, 2.35 and 2.5 Å, and to Cl within 0.35 more. Two anions are bonded within 2.1 Å, or 2.3 with Cl. A metal's count of O leaves out an added O₂. Its bond to O is broken or made if it passes that length by 0.15 Å on both sides. Coordinates are in Å from the middle of the defect's anions, or from the O that has most of a lone hole, as are a form's distances to the chosen site and to other forms. The film's change leaves out any atom that is added or taken out, with its bonds.", "film's_making": "The film is modelled by 7 cubic, periodic and stoichiometric cells of 177 atoms, with no surface and no hydrogen of their own. A learned potential cooled each from a melt, at 30 K/ps from 1,900 to 700 K, at no pressure. Most compositions were cooled more slowly, but those like this one then tend to crystallise. 1 more of this film's cells was dropped for beginning to crystallise. r²SCAN relaxed the cells to zero pressure, though a cube keeps a shear stress of about 1 GPa, and aged them: it put a vacancy (neutral, and +2) or a proton at each O, or a hydride beside each metal atom, relaxed, undid that and relaxed again, and kept any form that was over 0.04 eV lower with no O–O or metal–metal bond. A wider search can still find lower ones. A sputtered or ALD film isn't made so, and its structure may differ.", "known_errors": "At 30 sites of ten such defects in three compositions, r²SCAN's search was repeated with up to twice the starts and other random shakes. Of their 55 forms, 51 kept their energy within 0.05 eV. The other four differed by 0.3 to 0.5 eV (20 to 35% of r²SCAN's mean gap), two each way, so a search can miss a lower form. In cells four times as large, relaxed again in r²SCAN at the lower cutoff and with no new search, 55 formation energies moved by 0.13 eV, and 39 levels by 0.12 (root mean squares; both about 9% of that gap). Those of charged added O, of two holes and of two trapped electrons moved by up to 0.5. At the same structures, 16 r²SCAN levels differed in VASP by 0.04 eV, and 47 formation energies by 0.08 (root mean squares; 3 and 6% of that gap). From each method's conduction edge, 27 two-electron levels of added O, and of N, F or Cl in an O's place, lay on average 0.60 eV higher in r²SCAN than in the RPA with G₀W₀'s edge, and 0.42 higher in HSE06 (20 and 14% of G₀W₀'s gap). DD-PBE0's and HISS's differed from the RPA's by 2 and 4% of it (root mean squares).", "lab_check": "No energy or level of this defect in an amorphous film was compared with a measurement, so those and their trends with composition are unchecked. In crystals, the enthalpies of making Zn₃N₂, GaN and InN from their metals' oxides and N₂, with O₂ given off, were compared with measured ones, at 298 K and with r²SCAN's harmonic modes. HSE06's were 8% too low (0.39 eV for each N; a root mean square), which misses our bar of 0.2 eV, DD-PBE0's 8%, r²SCAN's 6% and HISS's 3%. HSE06's changes between metals were off by 22% of the measured changes, within our bar of 50%. In crystalline ZnO, the (0/−1) level's depth under the conduction edge was compared with a measured optical threshold. HSE06's was 45% too shallow (0.95 eV), which misses our bar of 0.3 eV, r²SCAN's 72%, DD-PBE0's 30% and HISS's 27%, though a threshold can overstate a level's depth. There HSE06 puts most of the neutral form's hole on N, as is observed. The level's change between oxides is unchecked. HSE06's gap of amorphous InGaZnO₄ is 21% under measured ones, and DD-PBE0's and HISS's are 8 to 9% over.", "cell": {"atoms": "In60 Ga6 Zn6 O105", "side_Å": 13.43, "film's_density_g/cm³": 6.57}, "site": "cell 7, site 116 (In3Ga), an O that was chosen at random, apart from its cell's others", "that_O_in_the_perfect_film": {"its_metals_(and_how_many_O_each_has)": "Ga at 1.86 Å (5 O), In at 2.18 Å (5 O), In at 2.24 Å (6 O), In at 2.28 Å (5 O)", "Bader_charge_e": -1.32, "electron's_potential_energy_over_the_mean_at_O_eV": -0.59, "atoms_within_3.5_Å_of_it_xyz": "O 0.00 0.00 0.00; Ga -0.31 1.62 0.86; In 0.27 -2.03 0.76; In 1.14 -0.27 -1.91; In -2.06 -0.36 -0.91; O 1.51 -2.09 -0.87; O -2.36 1.44 0.04; O -1.66 -2.33 -0.12; O -0.98 -0.50 -2.68; O 1.57 2.02 1.47; O -0.83 1.35 2.61; O -1.00 -1.71 2.60; O 0.82 1.63 -2.82; O -0.46 3.35 0.25"}, "cell's_gap_eV": {"r²SCAN": 1.16, "HSE06": 2.12, "DD-PBE0": 2.81, "HISS": 3.02, "HSE06, relaxed": 2.11}, "calculated_static_permittivity_in_the_correction": 14.6, "charges": [{"charge": "+1", "starting_structures": "33, of which 2 shared their charge with a band, or had no bond to hold it", "it_is": "N bonded to an O", "bonds": ["O–N at 1.515 Å"], "its_anions": [{"atom": "O", "its_metals_(and_how_many_O_each_has)": "In at 2.08 Å (5 O), Ga at 2.32 Å (4 O)", "Bader_charge_e": -0.85}, {"atom": "N", "its_metals_(and_how_many_O_each_has)": "Ga at 1.88 Å (4 O), In at 2.19 Å (4 O), In at 2.29 Å (5 O)", "Bader_charge_e": -0.93}], "from_the_chosen_site_Å": 1.48, "film's_change": {"furthest_move": "O by 1.05 Å", "move_over_0.5_Å": "1 O", "bonds_broken": "2 In–O"}, "atoms_within_3.5_Å_xyz": "O 0.49 0.38 0.43; N -0.49 -0.38 -0.43; Ga -1.74 0.91 0.11; In 2.24 0.87 -0.57; In -0.74 -2.49 0.09; In 0.08 -0.86 -2.60; O -2.01 0.73 1.91; O -1.55 2.67 -0.39; O 2.11 -0.13 -2.41; O 0.28 -2.77 -1.70; O 1.41 -0.03 3.11; O 1.42 2.68 -1.59", "its_own_atoms'_wavenumbers_cm⁻¹": [799, 665, 490, 434, 235, 161], "highest_filled_Kohn–Sham_level,_where_it's_over_the_valence_edge_and_lies_at_the_defect,_from_the_conduction_edge_eV": {"r²SCAN": -0.93, "HSE06": -1.84, "DD-PBE0": -2.53, "HISS": -2.71}, "formation_energy_eV": {"r²SCAN": 5.49, "HSE06": 5.49, "DD-PBE0": 5.81, "HISS": 6.14}, "of_which_the_images'_correction_in_r²SCAN_eV": 0.08, "to_add_for_a_free_energy_eV": {"against": "1 bar of N₂ and 0.2 bar of O₂", "100 °C": -0.09}}, {"charge": "0", "starting_structures": "7, of which 1 shared their charge with a band, or had no bond to hold it", "its_anions": [{"atom": "N", "its_metals_(and_how_many_O_each_has)": "Ga at 1.87 Å (4 O), In at 2.18 Å (4 O), In at 2.23 Å (5 O), In at 2.35 Å (4 O)", "Bader_charge_e": -1.27, "spin": 0.59}], "atoms_with_at_least_0.1_of_the_hole's_spin": [{"atom": "N", "its_metals_(and_how_many_O_each_has)": "Ga at 1.87 Å (4 O), In at 2.18 Å (4 O), In at 2.23 Å (5 O), In at 2.35 Å (4 O)", "Bader_charge_e": -1.27, "spin": 0.59, "is_the_defect's_own_atom": true}, {"atom": "O", "its_metals_(and_how_many_O_each_has)": "In at 2.06 Å (4 O), In at 2.21 Å (5 O), In at 2.33 Å (6 O), Ga at 2.35 Å (4 O)", "Bader_charge_e": -1.24, "spin": 0.13, "from_the_first_Å": 2.77, "is_the_defect's_own_atom": false}], "from_the_chosen_site_Å": 0.05, "film's_change": {"furthest_move": "Ga by 0.12 Å"}, "atoms_within_3.5_Å_xyz": "N 0.00 0.00 0.00; Ga -0.24 1.62 0.92; In 0.22 -2.03 0.77; In 1.09 -0.29 -1.93; In -2.11 -0.41 -0.95; O 1.48 -2.12 -0.88; O -2.40 1.39 0.01; O -1.71 -2.36 -0.12; O -1.04 -0.53 -2.72; O 1.60 2.04 1.51; O -0.85 1.35 2.64; O -1.07 -1.76 2.63; O 0.79 1.61 -2.88; O -0.48 3.35 0.31; O 3.07 0.51 -1.54", "formation_energy_eV": {"r²SCAN": 4.86, "HSE06": 4.96, "DD-PBE0": 4.97, "HISS": 5.09}}, {"charge": "−1", "starting_structures": "21", "it_is": "a nitride ion", "its_anions": [{"atom": "N", "its_metals_(and_how_many_O_each_has)": "Ga at 1.83 Å (3 O), In at 2.14 Å (4 O), In at 2.17 Å (4 O), In at 2.20 Å (5 O)", "Bader_charge_e": -1.57}], "from_the_chosen_site_Å": 0.04, "film's_change": {"furthest_move": "O by 0.76 Å", "move_over_0.5_Å": "1 O", "bonds_made": "1 In–O"}, "atoms_within_3.5_Å_xyz": "N 0.00 0.00 0.00; Ga 0.00 1.54 0.98; In 0.33 -1.96 0.78; In -1.96 -0.38 -0.87; In 1.17 -0.28 -1.84; O 1.59 -2.14 -0.85; O -1.60 -2.42 -0.08; O -0.95 -0.53 -2.72; O -0.78 1.37 2.65; O 1.74 2.07 1.57; O -2.90 1.43 -0.43; O -0.45 3.23 0.34; O -1.02 -1.73 2.69; O 0.89 1.60 -2.87", "its_own_atoms'_wavenumbers_cm⁻¹": [775, 495, 469], "highest_filled_Kohn–Sham_level,_where_it's_over_the_valence_edge_and_lies_at_the_defect,_from_the_conduction_edge_eV": {"HSE06": -1.8, "DD-PBE0": -2.48, "HISS": -2.6}, "formation_energy_eV": {"r²SCAN": 4.01, "HSE06": 3.74, "DD-PBE0": 3.45, "HISS": 3.47}, "of_which_the_images'_correction_in_r²SCAN_eV": 0.1, "to_add_for_a_free_energy_eV": {"against": "1 bar of N₂ and 0.2 bar of O₂", "100 °C": -0.05}}], "between_the_charges'_forms_in_r²SCAN_Å": {"+1 and 0": 1.4, "+1 and −1": 1.5, "0 and −1": 0.1}, "levels_from_the_conduction_edge_eV": {"(+1/−1)": {"r²SCAN": -0.74, "HSE06": -0.87, "DD-PBE0": -1.18, "HISS": -1.33}, "(+1/0)": {"r²SCAN": -0.63, "HSE06": -0.53, "DD-PBE0": -0.84, "HISS": -1.04}, "(0/−1)": {"r²SCAN": -0.85, "HSE06": -1.22, "DD-PBE0": -1.53, "HISS": -1.62}}, "those_levels_over_the_valence_edge_eV": {"(+1/−1)": {"r²SCAN": 0.42, "HSE06": 1.25, "DD-PBE0": 1.63, "HISS": 1.69}, "(+1/0)": {"r²SCAN": 0.53, "HSE06": 1.59, "DD-PBE0": 1.97, "HISS": 1.98}, "(0/−1)": {"r²SCAN": 0.3, "HSE06": 0.9, "DD-PBE0": 1.29, "HISS": 1.4}}, "correlation_energy_U,_the_second_electron's_level_less_the_first's_eV": {"r²SCAN": -0.22, "HSE06": -0.69, "DD-PBE0": -0.69, "HISS": -0.58}, "stablest_of_these_charges_at_the_conduction_edge,_before_any_hop": {"r²SCAN": "−1", "HSE06": "−1", "DD-PBE0": "−1", "HISS": "−1"}, "those_methods_agree_on_it": true, "formation_energy_of_this_site's_bare_vacancy,_before_any_settling_elsewhere,_by_charge_eV": {"+2": {"r²SCAN": 3.27, "HSE06": 3.31, "DD-PBE0": 3.94, "HISS": 4.35}, "0": {"r²SCAN": 3.92, "HSE06": 3.7, "DD-PBE0": 3.72, "HISS": 4.15}}, "energy_of_filling_it_from_½N₂,_with_electrons_at_the_conduction_edge_eV": {"from charge 0 to −1": {"r²SCAN": 0.08, "HSE06": 0.04, "DD-PBE0": -0.27, "HISS": -0.68}, "from charge +2 to −1": {"r²SCAN": 0.74, "HSE06": 0.43, "DD-PBE0": -0.49, "HISS": -0.88}}, "notes": ["At charge +1, relaxing in HSE06 led to another structure, with a move of 0.6 Å, so that has no value.", "At charge 0, relaxing in HSE06 led to another structure, with a move of 0.6 Å, so that has no value.", "At charge −1, relaxing in HSE06 led to another structure, with a move of 0.6 Å, so that has no value.", "HSE06's relaxation of the perfect film moved an atom by 0.6 Å, so its formation energies may include a change of the film's own."], "note_on_the_runs": "A run of rough relaxations has up to four, with the time of all and the steps of the longest.", "run_times": ["rough r²SCAN relaxations of a search, in our DFT code, 25 runs (177 atoms): 107 to 731 s each on 4 vCPUs (AMD EPYC, Intel Xeon).", "relaxations with a learned potential, and not DFT, 2 runs (177 atoms): 9 to 12 s each on one shared H100.", "r²SCAN relaxation and single point, in our DFT code, 3 runs (177 atoms): 325 to 662 s each on 8 vCPUs (AMD EPYC, AMD EPYC 9755).", "single points in HSE06, DD-PBE0, HISS, with the search for lower states, in our DFT code, 3 runs (177 atoms): 46 to 139 s each on one H100.", "HSE06 relaxation and single point, in our DFT code, 3 runs (177 atoms): 26 to 74 s each on one H100.", "r²SCAN force constants by finite differences, in our DFT code, 3 runs (177 atoms): 217 to 1,211 s each on 8 vCPUs (AMD EPYC, AMD EPYC 9755).", "the molecule N₂ in each method, with its modes, in our DFT code (2 atoms): 176 s on 8 vCPUs (AMD EPYC 9755).", "the molecule O₂ in each method, in our DFT code (2 atoms): 82 s on one H200.", "rough r²SCAN relaxations of a search, in our DFT code (177 atoms): 9 s on one H200.", "r²SCAN relaxation and single point, in our DFT code (177 atoms): 16 s on one H200.", "single points in HSE06, DD-PBE0, HISS, with the search for lower states, in our DFT code (177 atoms): 48 s on one H200.", "HSE06 relaxation and single point, in our DFT code (177 atoms): 28 s on one H200.", "single points in r²SCAN, HSE06, DD-PBE0, HISS, with the search for lower states, in our DFT code (177 atoms): 148 s on one H200.", "single points in HSE06, with the search for lower states, in our DFT code (177 atoms): 44 s on one H200."]}